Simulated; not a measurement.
{"formula": "Sr4P2Se", "space_group": "Fd-3m", "property": "phonon spectrum", "method": {"name": "harmonic phonons by finite displacements in r²SCAN+rVV10", "program": "The DFT code for the forces and phonopy 4.13 for the interpolation, with our own scripts for the force constants and sums", "known_error": "In our tests of r²SCAN on insulators without moments, the highest optical frequency at Γ, without any longitudinal shift, was typically 1.3% from the measured one (91 crystals) and the entropy at 298 K 1.2% (62), with nine in ten within about 6 and 4%, but one soft polar mode was 30% too low."}, "notes": ["The force constants are from frozen waves at 3 distinct wavevectors, on a superlattice that is at least 17 Å across.", "The LO–TO splitting is from Born charges and ε∞ found by perturbation theory with r²SCAN.", "The sums over the modes are given whether or not the crystal survives to each temperature, and leave out anharmonicity and thermal expansion.", "An instability between the calculated wavevectors could be missed, as could a weak one to a uniform strain.", "The Debye temperature is that of a Debye spectrum with the same mean frequency, and can lie far from the usual one, which rests on the sound waves.", "The dispersion's lines are in the reciprocal axes of the conventional cell, and run from Γ up to the wave that doubles the primitive cell. A point with * is interpolated, which is least sure for the lowest branches, and can make a real mode imaginary. At ζ = 0 the longitudinal modes have their shift for that direction.", "The remaining notes are on the crystal's structure and ground state.", "The gap in r²SCAN+rVV10 is typically 20 to 30% too narrow, by our tests."], "structure": {"origin_choice": 2, "cell": {"a": 12.725}, "sites": [["Sr", "32e", 0.2363, 0.2363, 0.2363], ["P", "16c", 0, 0, 0], ["Se", "8b", 0.375, 0.375, 0.375]], "relaxed_in": "r²SCAN+rVV10", "starting_structure": "a calculated one from the Alexandria database"}, "values": {"has_imaginary_modes": false, "highest_frequency_cm-1": 282, "optical_frequencies_at_gamma_cm-1": [58, 58, 58, 66, 66, 66, 76, 76, 76, 97, 97, 97, 103, 103, 117, 117, 142, 142, 142, 143, 143, 143, 149, 154, 154, 154, 176, 197, 197, 197, 215, 215, 227, 227, 227, 252, 252, 252, 280], "frequencies_at_zone_boundary_cm-1": {"L": [30, 30, 47, 47, 49, 69, 69, 73, 90, 90, 94, 94, 94, 94, 98, 103, 107, 107, 116, 116, 131, 131, 135, 144, 144, 144, 153, 153, 162, 176, 196, 206, 206, 222, 222, 223, 223, 247, 247, 263, 272, 282], "X": [37, 37, 46, 46, 75, 75, 82, 82, 87, 87, 90, 90, 91, 91, 104, 104, 105, 105, 113, 113, 120, 120, 139, 139, 144, 144, 154, 154, 169, 169, 206, 206, 206, 206, 238, 238, 244, 244, 244, 244, 275, 275]}, "dispersion_cm-1": {"(ζ, 0, 0)": {"ζ = 0": [0, 0, 0, 58, 58, 58, 66, 66, 69, 76, 76, 76, 97, 97, 97, 103, 103, 117, 117, 142, 142, 143, 143, 143, 147, 149, 154, 154, 154, 176, 197, 197, 197, 215, 215, 227, 227, 252, 252, 252, 280, 280], "ζ = 1/2*": [26, 26, 47, 51, 51, 69, 71, 76, 76, 76, 76, 81, 97, 101, 101, 103, 107, 113, 117, 129, 129, 130, 139, 145, 146, 146, 154, 154, 161, 174, 200, 202, 202, 212, 223, 230, 230, 250, 250, 255, 274, 279], "ζ = 1": [37, 37, 46, 46, 75, 75, 82, 82, 87, 87, 90, 90, 91, 91, 104, 104, 105, 105, 113, 113, 120, 120, 139, 139, 144, 144, 154, 154, 169, 169, 206, 206, 206, 206, 238, 238, 244, 244, 244, 244, 275, 275]}, "(ζ, ζ, 0)": {"ζ = 0": [0, 0, 0, 58, 58, 58, 66, 66, 69, 76, 76, 76, 97, 97, 97, 103, 103, 117, 117, 142, 142, 143, 143, 143, 147, 149, 154, 154, 154, 176, 197, 197, 197, 215, 215, 227, 227, 252, 252, 252, 280, 280], "ζ = 1/2*": [27, 39, 49, 57, 57, 69, 71, 73, 74, 76, 81, 93, 100, 103, 103, 104, 108, 111, 117, 118, 118, 133, 138, 143, 143, 149, 150, 153, 164, 175, 198, 203, 211, 214, 222, 225, 231, 247, 249, 260, 275, 278], "ζ = 1": [37, 37, 46, 46, 75, 75, 82, 82, 87, 87, 90, 90, 91, 91, 104, 104, 105, 105, 113, 113, 120, 120, 139, 139, 144, 144, 154, 154, 169, 169, 206, 206, 206, 206, 238, 238, 244, 244, 244, 244, 275, 275]}, "(ζ, ζ, ζ)": {"ζ = 0": [0, 0, 0, 58, 58, 58, 66, 66, 69, 76, 76, 76, 97, 97, 97, 103, 103, 117, 117, 142, 142, 143, 143, 143, 147, 149, 154, 154, 154, 176, 197, 197, 197, 215, 215, 227, 227, 252, 252, 252, 280, 280], "ζ = 1/4*": [18, 18, 45, 53, 56, 56, 71, 71, 77, 77, 77, 82, 98, 98, 100, 105, 105, 117, 117, 125, 136, 136, 140, 145, 145, 150, 153, 153, 159, 176, 197, 202, 202, 217, 217, 226, 226, 250, 250, 257, 277, 281], "ζ = 1/2": [30, 30, 47, 47, 49, 69, 69, 73, 90, 90, 94, 94, 94, 94, 98, 103, 107, 107, 116, 116, 131, 131, 135, 144, 144, 144, 153, 153, 162, 176, 196, 206, 206, 222, 222, 223, 223, 247, 247, 263, 272, 282]}}, "density_of_states": {"bin_width_cm-1": 20, "percent_of_modes": [0, 3, 7, 11, 10, 15, 7, 13, 5, 2, 8, 7, 7, 5, 0]}, "mean_frequency_cm-1": 141, "mean_frequency_by_element_cm-1": {"Sr": 113, "P": 215, "Se": 104}, "debye_temperature_of_the_mean_frequency_K": 270, "widest_gap_cm-1": 20, "branch_groups": [{"branches": 30, "range_cm-1": [0, 176], "kinetic_energy_percent": {"Sr": 75, "Se": 20}}, {"branches": 10, "range_cm-1": [196, 263], "kinetic_energy_percent": {"P": 87, "Sr": 13}}, {"branches": 2, "range_cm-1": [272, 282], "kinetic_energy_percent": {"P": 90}}], "zero_point_energy_meV_per_atom": 26.2, "vibrational_free_energy_meV_per_atom": {"50 K": 25, "100 K": 20, "200 K": -4, "298 K": -39, "600 K": -189, "1000 K": -449}, "vibrational_entropy_J_per_K_mol_atoms": {"50 K": 5.7, "100 K": 15.2, "200 K": 29.4, "298 K": 38.7, "600 K": 55.7, "1000 K": 68.4}, "isochoric_heat_capacity_J_per_K_mol_atoms": {"50 K": 9.7, "100 K": 17.7, "200 K": 22.6, "298 K": 23.8, "600 K": 24.7, "1000 K": 24.8}, "isochoric_specific_heat_at_298_K_J_per_g_K": 0.339, "mean_on_site_force_constant_N_per_m": {"Sr": 77, "P": 91, "Se": 58}, "rms_displacement_along_one_axis_at_298_K_Å": {"Sr": 0.126, "P": 0.127, "Se": 0.136}, "rms_displacement_along_one_axis_at_0_K_Å": {"Sr": 0.047, "P": 0.057, "Se": 0.051}}, "ground_state": {"method": "r²SCAN+rVV10", "program": "dft", "energy_above_hull_meV_per_atom": 95, "magnetic_order": "none"}, "notes_on_the_results": {"notes": ["The optical frequencies at Γ are without the shift of the longitudinal modes, which takes none above the highest.", "The zone's boundary is listed only where a wave doubles the cell. The softest mode there has 76% of its kinetic energy on Sr, 13% on P and 11% on Se, and moves the atoms mostly across the wavevector."]}, "run_times": {"this_property": ["r²SCAN+rVV10 single point (14 atoms, 4×4×4 k-mesh): 10 s on 4 vCPUs (AMD EPYC).", "r²SCAN+rVV10 single point, 14 runs: from 12 s (14 atoms, 4×4×4 k-mesh) to 36 s (28 atoms, 32 k-points) on 16 vCPUs (AMD EPYC), summing to 6.0 min.", "r²SCAN DFPT permittivity and Born charges with their ground state (14 atoms, 4×4×4 k-mesh, further k-points of its own for the field's response): 16 s on 16 vCPUs (AMD EPYC).", "phonopy, phonon spectrum and thermal properties from given force constants (14 atoms): 3 s on 4 vCPUs (Intel Xeon).", "phonopy, phonon density of states from given force constants (14 atoms): 2 s on 4 vCPUs (Intel Xeon).", "phonopy, phonon dispersion from given force constants (14 atoms): 1 s on 4 vCPUs (Intel Xeon).", "Together these used 1.7 vCPU-hours."]}}